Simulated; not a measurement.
{"formula": "CuI", "space_group": "F-43m", "property": "the electronic and static permittivities, Born charges and optical vibrations at Γ", "method": {"name": "the dielectric response, starting from the crystal as relaxed in revPBE+D3", "program": "our DFT code", "run_in": "revPBE+D3", "as_run": ["Our DFT code calculated the response to a field and the vibrations at Γ by perturbation theory in revPBE+D3, for the relaxed crystal. The k-mesh may be coarse for the vibrations. It wasn't refined further, since a small error in their forces would change the static permittivity by under 4%."], "by_quantity": ["birefringence: revPBE+D3, of the electrons alone, at long wavelengths; in size", "refractive index: revPBE+D3, of the electrons alone, at long wavelengths"], "in_general": "Perturbation theory gives the electronic permittivity and, except in most magnets, the Born charges. Where it can't take the ground state's functional, another stands in. Harmonic vibrations give the ions' part. Against measurements, r²SCAN's electronic permittivity was typically 5% off (HSE06's 2%), at worst 31% high or 66% low, and the top frequency 3%. Across 120 crystals, r²SCAN's static permittivity was typically 4% off below 20, and 21% above. Our DFT code gives the electrons' response and force constants. A repeat uses VASP. Our own scripts take slopes where runs give only forces or Berry phases, impose symmetry and sum rules, find the modes, and apply Gonze and Lee's formulas.", "caveats": ["In our tests r²SCAN's ε∞ was 7% above measurement in GaAs, but 29% in Cu₂O, whose band edge has d states."]}, "notes": ["Our DFT code calculated the response to a field and the vibrations at Γ by perturbation theory in revPBE+D3, for the relaxed crystal. The k-mesh may be coarse for the vibrations. It wasn't refined further, since a small error in their forces would change the static permittivity by under 4%."], "caution": "Some of these results are doubtful; see the notes after them.", "structure": {"cell": {"a": 5.937}, "sites": [["Cu", "4a", 0, 0, 0], ["I", "4c", 0.25, 0.25, 0.25]], "relaxed_in": "revPBE+D3", "starting_structure": "a measured one from the Crystallography Open Database"}, "values": {"electronic_permittivity": 6.37, "static_permittivity": 7.3, "refractive_index": 2.524, "birefringence": 0, "lowest_optical_vibration_at_Γ_in_cm⁻¹": 151, "highest_vibration_at_Γ_without_the_longitudinal_shift_in_cm⁻¹": 151, "highest_vibration_at_Γ_with_the_longitudinal_shift_in_cm⁻¹": 162}, "notes_on_the_results": {"notes": ["Electronic permittivity ε∞, with the ions held: 6.37. Well below the gap and above the vibrations, the mean gives a refractive index of 2.524. In revPBE+D3, whose gaps are usually too narrow, the least direct gap is only 1.40 eV, so the index and the figures that follow from it may be too large. In our tests r²SCAN's ε∞ was 7% above measurement in GaAs, but 29% in Cu₂O, whose band edge has d states.", "Born charges in e, as means over directions: Cu +0.99, I −0.99.", "Static permittivity, with the ions free and the cell held: 7.33. The ions' part comes from the vibration at 151 cm⁻¹, whose kinetic energy is 67% Cu and 33% I.", "Optical vibrations at Γ, without the longitudinal shift, in cm⁻¹: 151* (×3). Those marked * are infrared-active. With the field that a long polar wave brings, the highest frequency in any direction is 162 cm⁻¹."], "on_the_method": {"caveats": ["In revPBE+D3, whose gaps are usually too narrow, the least direct gap is only 1.40 eV, so the index and the figures that follow from it may be too large."]}}, "run_times": {"this_calculation": ["Our DFT code, revPBE+D3 DFPT Γ-point phonons, permittivity and Born charges with their ground state (2 atoms, 432 k-points, 864-point k-mesh for the field's response in a reduced basis): 23 s on 4 vCPUs (Intel Xeon)."]}}